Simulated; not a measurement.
{"formula": "Y8PtSe3S4", "space_group": "R-3m", "property": "band gap", "method": {"name": "HSE06, without phonons or spin–orbit coupling, but for the values that name the coupling", "program": "dft", "known_error": "In our tests HSE06 closed several narrow gaps, of up to 0.3 eV, and an optical one of 0.75 eV. A zero can also be false where the real crystal has a lower symmetry."}, "notes": ["The calculation keeps the crystal's symmetry, so it could miss a gap that needs orbitals or charges to order, or atoms to pair."], "structure": {"cell": {"a": 8.021, "c": 19.618}, "sites": [["Y", "6c", 0, 0, 0.2433], ["Y", "18h", 0.1605, 0.8395, 0.0851], ["Pt", "3a", 0, 0, 0], ["Se", "9e", 0.5, 0, 0], ["S", "3b", 0, 0, 0.5], ["S", "9d", 0.5, 0, 0.5]], "relaxed_in": "r²SCAN", "starting_structure": "a calculated one from the Alexandria database"}, "values": {"band_gap_eV": 0.0, "band_gap_with_spin_orbit_eV": 0.0}, "ground_state": {"method": "r²SCAN", "program": "dft", "energy_above_hull_meV_per_atom": 15, "band_gap_eV": 0.0, "band_gap_with_spin_orbit_eV": 0.0, "magnetic_order": "none"}, "notes_on_the_results": {"notes": ["When HSE06 is made self-consistent with spin–orbit coupling, there is still no gap."]}, "run_times": {"this_property": ["HSE06 single point with band energies (16 atoms, 50 k-points, bands at 6 k-points): 55 s on 16 vCPUs (AMD EPYC).", "HSE06 single point (16 atoms, 50 k-points): 28 s on 16 vCPUs (AMD EPYC).", "r²SCAN+SOC single point with band energies (16 atoms, 4×4×4 k-mesh, with a search for the band edges over many further k-points): 22 s on 16 vCPUs (AMD EPYC).", "HSE06+SOC single point with band energies (16 atoms, 50 k-points, bands at 2 k-points): 5.7 min on 32 vCPUs (AMD EPYC).", "Together these used 3.5 vCPU-hours."]}}